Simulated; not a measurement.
{"formula": "Y2Co2In3", "space_group": "C2/m", "property": "magnetic ground state among collinear orders", "method": {"name": "r²SCAN", "program": "dft", "known_error": "On metals of V to Ni other than oxides and halides in our tests, it told rightly whether a magnet has a net moment or is an antiferromagnet in 82 of 96, made strong magnets' net moments 14% too large on average, and gave moments to 13 of 22 that have no magnetic order. Its competing phases and elements may have used any of our builds. Put on one zero, their energies agreed within 0.13 meV per atom in nine of ten, but about one magnetic run in fifty ended in another state."}, "notes": ["The moments are spins alone, and a site's is that within a sphere whose radius is about 0.4 of its atom's shortest bond.", "r²SCAN puts the magnetic metals Cr, Fe and Co too low in energy beside many of their compounds, so one that has been made can seem unstable, most of all where that element is among its competing phases.", "Plain r²SCAN's moments in the antiferromagnetic metals that we tested were about right where the measured ones are large, but 1 to 2 μB too high where those are about 2 μB or less. Plain r²SCAN also gives moments, small or large, to many metals that have no magnetic order."], "caution": "Some of these results are doubtful; see the notes after them.", "values": {"magnetic_order": "antiferromagnetic", "kind_of_order_is_decided_in_this_method": true, "net_moment_μB_per_formula_unit": 0.0, "site_moments_μB": {"Y": [0.07, -0.07], "Co": [1.54, -1.54]}, "list_of_orders": [{"order": "the ground state's order (spins opposed in none of the Co–Co pairs at 2.76 Å, all at 4.41 Å, half at 4.78 Å, all at 6.30 Å and all at 7.00 Å)", "energy_meV_per_magnetic_atom": -39}, {"order": "spins opposed in none of the Co–Co pairs at 2.76 Å, all at 4.41 Å, half at 4.78 Å, all at 6.30 Å and none at 7.00 Å", "energy_meV_per_magnetic_atom": -35}, {"order": "spins opposed in none of the Co–Co pairs at 2.76 Å, all at 4.41 Å, half at 4.78 Å, none at 6.30 Å and all at 7.00 Å", "energy_meV_per_magnetic_atom": -33}, {"order": "spins opposed in none of the Co–Co pairs at 2.76 Å, all at 4.41 Å, half at 4.78 Å, none at 6.30 Å and none at 7.00 Å", "energy_meV_per_magnetic_atom": -27}, {"order": "spins opposed in all of the Co–Co pairs at 2.76 Å, all at 4.41 Å, half at 4.78 Å, none at 6.30 Å and all at 7.00 Å", "energy_meV_per_magnetic_atom": -3.7}, {"order": "parallel spins", "energy_meV_per_magnetic_atom": 0}]}, "structure": {"cell": {"a": 10.324, "b": 4.383, "c": 7.264, "beta": 115.72}, "sites": [["Y", "4i", 0.3494, 0, 0.2131], ["Co", "4i", 0.3696, 0, 0.8203], ["In", "2a", 0, 0, 0], ["In", "4i", 0.1353, 0, 0.4573]], "relaxed_in": "r²SCAN", "starting_structure": "a calculated one from the Alexandria database"}, "ground_state": {"method": "r²SCAN", "program": "dft", "energy_above_hull_meV_per_atom": 153}, "notes_on_the_results": {"notes": ["By their coarse meshes of k-points, the list's energies can be several meV off.", "Spins are parallel out to 2.82 Å, and opposed in all of the Co–Co pairs at 4.38 Å and in half at 4.75 Å.", "This is the lowest state found from 15 collinear starts. The list's distances and energies, per Co, are from rougher runs with fewer k-points, on the structure relaxed from parallel spins. With the two compared states relaxed and with the full k-points, this state lies 43 meV per Co below parallel spins. The list leaves out further states, from −12.6 up."]}}